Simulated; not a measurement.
{"formula": "LiSrCoF6", "space_group": "P2_1/c", "property": "electric field gradients and quadrupole couplings", "method": {"name": "r²SCAN+U (U = 2.3 eV on Co)", "program": "dft", "known_error": "In our tests on 74 crystals, none a known magnet or with a U, 83 quadrupole couplings lay typically 10% from the measured ones, but small ones can be far off, and in four salts with nearly degenerate d orbitals Fe's Mössbauer splittings were mostly 1.6 to 3 times too large."}, "notes": ["The gradients are for atoms at rest. Vzz is the tensor's principal value of largest size. A coupling is the size of eQVzz/h, for the isotope's tabulated quadrupole moment Q (Stone, IAEA, INDC(NDS)-0833, 2021). A site's number counts its element's sites in the structure's order.", "The gradients are those of the magnetic state, whose order, uneven filling of the orbitals or slight distortion can give a site a gradient or an asymmetry that the structure's symmetry forbids. Where it makes a site's atoms differ, the largest is given. An NQR line leaves out the hyperfine field of that order, which would split it.", "The remaining notes are on the crystal's structure and ground state.", "In our tests on five chlorides and bromides, the gap in r²SCAN with a U was up to 1.5 eV too narrow. We have tested no fluoride, whose gap may be several eV too narrow.", "r²SCAN+U can choose the wrong magnetic order, or give one to a crystal that really has none."], "caution": "Some of these results are doubtful; see the notes after them.", "structure": {"cell": {"a": 5.317, "b": 8.605, "c": 10.236, "beta": 93.13}, "sites": [["Li", "4e", 0.2085, 0.0793, 0.2525], ["Sr", "4e", 0.2514, 0.7, 0.501], ["Co", "4e", 0.2934, 0.0825, 0.7415], ["F", "4e", 0.0228, 0.0443, 0.863], ["F", "4e", 0.1127, 0.2334, 0.6364], ["F", "4e", 0.1376, 0.5833, 0.1529], ["F", "4e", 0.3842, 0.2439, 0.3476], ["F", "4e", 0.4081, 0.5965, 0.8547], ["F", "4e", 0.5137, 0.5358, 0.3646]], "relaxed_in": "r²SCAN+U (U = 2.3 eV on Co)", "starting_structure": "a measured one from the Crystallography Open Database"}, "values": {"sites": {"Li": {"Vzz_1e21_V_per_m2": -0.056, "asymmetry": 0.28, "isotope": "7Li", "quadrupole_coupling_size_MHz": 0.055, "highest_NQR_line_MHz": 0.028}, "Sr": {"Vzz_1e21_V_per_m2": 2.19, "asymmetry": 0.83, "isotope": "87Sr", "quadrupole_coupling_size_MHz": 16.1, "highest_NQR_line_MHz": 2.53}, "Co": {"Vzz_1e21_V_per_m2": 21.6, "asymmetry": 0.13, "Vzz_axis": "towards a neighbouring F", "isotope": "59Co", "quadrupole_coupling_size_MHz": 219, "highest_NQR_line_MHz": 46.8}, "F1": {"Vzz_1e21_V_per_m2": 6.19, "asymmetry": 0.06}, "F2": {"Vzz_1e21_V_per_m2": 7.98, "asymmetry": 0.42}, "F3": {"Vzz_1e21_V_per_m2": 8.05, "asymmetry": 0.2}, "F4": {"Vzz_1e21_V_per_m2": 7.46, "asymmetry": 0.29}, "F5": {"Vzz_1e21_V_per_m2": 7.34, "asymmetry": 0.15}, "F6": {"Vzz_1e21_V_per_m2": 5.77, "asymmetry": 0.45}}}, "ground_state": {"method": "r²SCAN+U", "program": "dft", "energy_above_hull_meV_per_atom": 0, "magnetic_order": "antiferromagnetic", "kind_of_order_is_decided_in_this_method": false}, "notes_on_the_results": {"notes": ["Among the atoms of Co, Vzz lies along 2 different directions.", "By Löwdin's projections, Co's d orbitals hold 6.70 electrons, and dxy + dx²−y² − (dxz + dyz)/2 − dz² is +0.78, with z along the axis of Vzz. These counts move charge from anions to cations, so they compare only between sites with like neighbours, and to about 0.03 electron. A positive imbalance makes Vzz more positive, but uneven p orbitals, which aren't counted, often outweigh it.", "Where the asymmetry is near 1, Vzz's sign and axis say little.", "The remaining notes are on the crystal's structure and ground state.", "The magnetic order is undecided, since the lowest states are too close to rank with confidence.", "The electrons with a U may settle in several states, and this is the lowest that a search found in this cell."]}, "run_times": {"this_property": ["r²SCAN+U single point with electric field gradients (72 atoms, 48 k-points, spin-polarised): 2.1 min on 16 vCPUs (AMD EPYC).", "r²SCAN+U single point (72 atoms, 48 k-points, spin-polarised): 3.0 min on 16 vCPUs (AMD EPYC).", "Together these used 82 vCPU-minutes."]}}